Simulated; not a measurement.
{"formula": "AgInSn2", "space_group": "R3m", "property": "orbital make-up of the electronic states", "method": {"name": "r²SCAN, with Löwdin's projections of the states", "program": "our DFT code", "known_error": "In our tests on 61 crystals, our DFT code and VASP agreed within 0.05 eV on a centre and 1 point on a share nine times in ten, but another choice of orbitals often changes a share by 10 to 60% of itself, and typically moves a centre by 0.1 eV, or by 0.3 for an early metal's d and 0.7 for a metal's p."}, "notes": ["Our DFT code projects the states on free atoms' orbitals, made orthogonal by Löwdin's method, and our own script averages over energy, so counts and shares are approximate.", "A shell's centre is the mean energy of the middle 80% of its filled states, over all its element's atoms, and its marks are the means around their 10% and 90% points. Its count includes its share of the bonds, so a formally empty shell has one too.", "Energies are from the Fermi level, and states are counted down to −12 eV, or −17 for In 5s, In 5p, Sn 5s and Sn 5p. A shell may have gaps between its marks, so its centre is a mean and needn't be a level. Weight in a distant band can pull a mark far out, and the centre too.", "Densities of states are of both spins, and are converged to about 5%, except beside narrow peaks and in dips. Those at the Fermi level are averaged over about 0.1 eV, so beside a steep edge they take in its tail.", "The rest of the states lies in shells that aren't named, such as most elements' outer s, or in no orbital, as between the atoms. Most metals' empty p shells aren't projected on, so their neighbours' counts and shares take in part of that weight.", "These states are calculated without spin–orbit coupling, which would split In 5p and Sn 5p.", "The remaining notes are on the crystal's structure and ground state.", "r²SCAN puts grey tin, the reference for Sn, about 0.1 eV per atom too far below white tin, the metal (against the real difference in Mehl et al., arXiv:2010.07168). So a metal's formation energy can be about 0.1 eV too high for each Sn atom, as our fit to measured intermetallics also finds, with a wide scatter. That changes its energy above the hull only where elemental Sn is a competing phase."], "values": {"filled_shells": {"Ag 4d": {"electrons_per_atom": 9.8, "centre_eV": -5.22, "lower_mark_eV": -6.0, "upper_mark_eV": -4.3}, "In 5s": {"electrons_per_atom": 1.3, "centre_eV": -5.16, "lower_mark_eV": -9.2, "upper_mark_eV": -1.4}, "In 5p": {"electrons_per_atom": 1.8, "centre_eV": -3.84, "lower_mark_eV": -8.8, "upper_mark_eV": -0.6}, "Sn 5s": {"electrons_per_atom": 1.6, "centre_eV": -6.88, "lower_mark_eV": -9.4, "upper_mark_eV": -1.9}, "Sn 5p": {"electrons_per_atom": 2.6, "centre_eV": -2.92, "lower_mark_eV": -6.8, "upper_mark_eV": -0.5}}, "states_at_the_fermi_level_per_eV_per_atom": 0.46, "mean_states_per_eV_per_atom_in_ranges_from_the_fermi_level": {"−1.5 to 0 eV": 0.44, "−0.3 to 0 eV": 0.45, "0 to 0.3 eV": 0.43, "0 to 1.5 eV": 0.4}, "shares_at_the_fermi_level_percent": {"Sn 5p": 56, "In 5p": 18, "Sn 5s": 11, "In 5s": 5, "Ag 4d": 4, "the rest": 6}, "states_at_the_fermi_level_per_eV_per_atom_of_its_element": {"Ag 4d": 0.076, "In 5s": 0.094, "In 5p": 0.32, "Sn 5s": 0.096, "Sn 5p": 0.51}}, "structure": {"cell": {"a": 4.514, "c": 17.756}, "sites": [["Ag", "3a", 0, 0, 0], ["In", "3a", 0, 0, 0.167], ["Sn", "3a", 0, 0, 0.4044], ["Sn", "3a", 0, 0, 0.5915]], "relaxed_in": "r²SCAN", "starting_structure": "a calculated one from the Alexandria database"}, "ground_state": {"method": "r²SCAN", "program": "our DFT code", "energy_above_hull_meV_per_atom": 149, "magnetic_order": "none"}, "notes_on_the_results": {"notes": ["Within 1.5 eV of the Fermi level the density of states, per eV and atom and averaged over about 0.1 eV, is highest (0.53) at +1.00 eV. Within 1.5 eV of the Fermi level it is lowest (0.29) at +0.50 eV."]}, "run_times": {"this_property": ["Our DFT code, r²SCAN single point with density of states (4 atoms, 9×9×9 k-mesh, 17×17×17 k-mesh for the density of states): 39 s on 16 vCPUs (Intel Xeon)."]}}